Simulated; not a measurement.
{"property": "XPS core-level shifts at a defect", "host": "zinc-blende GaAs", "formula": "GaAs", "space_group": "F-43m", "defect": "Mg on a site of Ga next to N on a site of As", "symbol": "Mg_Ga–N_As(-1)", "charge": -1, "series": ["Core-level shifts of Mg in zinc-blende GaAs", "Core-level shifts of N in zinc-blende GaAs", "Core-level shifts of the host's atoms around a guest on a site of Ga next to N on a site of As in zinc-blende GaAs"], "method": "Every value is calculated by DFT, and not measured, in the plane-wave PAW program VASP 6.6.1. The cell has 216 sites, on a lattice from r²SCAN in our DFT code, with one mean-value k-point, a cutoff of 410 eV, a finer grid for the density than usual and the PAW files As_GW, Ga_GW, Mg_GW and N. The Ga that gets a hole has Ga_d_GW instead, whose d shell is in the valence, both with the hole and without, but not in the relaxation or the table of atoms. The start is the lowest state of this charge in an earlier search of many sites, shapes and spins, in r²SCAN and HSE06. Its relaxation is in the meta-GGA r²SCAN, as a closed shell. That state's bonds, charges and core levels are used to choose at most three atoms, within 5.5 Å of the defect. On that structure, r²SCAN, the screened hybrid HSE06 and the GGA PBEsol give each one's binding energy as the difference of two total energies (ΔSCF), without and with a whole core hole. Its electron leaves the cell, the valence electrons relax, and the atoms and the other core electrons are held. The hole has no spin, and there is no spin–orbit coupling. Such an energy holds a constant of the PAW file, so only its shift is given, from a reference in the same supercell. Our own code aligns each cell with the perfect one by its far atoms' core levels, and takes out the potential of a charged defect's images, as Kumagai and Oba's point charges (Phys. Rev. B 89, 195205) in the crystal's calculated static permittivity. Bader charges are from critic2, with the smooth valence density summed in the whole density's basins, so they can differ from all-electron ones. The warm-ups start from neutral atoms' density, which in a charged cell draws a harmless warning from VASP's mixer (BRMIX).", "definitions": "A positive shift is to a higher binding energy. It's that between two peaks of one sample, with one Fermi level, in the limit of few defects. A defect that moves the Fermi level also moves all the peaks together, which isn't counted. A charged defect's own potential is counted, with no screening by free carriers or by a nearby defect of the other sign. The initial-state part is from the Kohn–Sham core level in the ground state, and the screening part is the rest, which is negative where the electrons screen the hole better than at the reference. The final state is the one that an SCF with a closed shell reached, and there are no satellites, widths or intensities. Few atoms lie beside a dilute defect, so a shift doesn't show that its peak could be seen. A small v is a vacancy.", "lab_check": "This method missed its lab check, whose mark was a mean miss of 25%. On 36 shifts of a host's atom with one or two known bonds changed, r²SCAN's mean miss was 0.63 eV, or 56% of the measured shifts' mean size (59% in HSE06 and 52% in PBEsol). Of the 34 that were measured at 0.3 eV or more, it gave 33 the right sign and 1 almost no shift, but it gave the smaller shift of Si–H in silicon the wrong sign. All are lines of O, C, Si, Ge or As, so no metal's line was checked, and none was measured at a lone defect in a bulk crystal. They are of the same bond at a surface, at an interface or in a film, where its strain, screening and charge differ. Our shift was too large in 13 of the 14 where our defect was charged (mostly O–H), and too small in 15 of the 22 where it was neutral. On 6 shifts between two forms of a guest, mostly in heavily doped or implanted samples, r²SCAN's mean miss was 2.55 eV (89%), with every sign right. Most of that miss is from two shifts in SiO₂ between forms of opposite charge, which it made about 2.5 times too large.", "known_error": "In our tests in r²SCAN, a cell about twice as large moved 35 shifts at 16 charged defects by a mean 0.02 eV (1.5% of their mean size) and at most 0.08, and 12 shifts at 6 neutral ones by a mean 0.04 eV (6%) and at most 0.15, at a deep defect in silicon. A cutoff of 600 eV with harder PAW files for the light elements moved 20 shifts by a mean 0.01 eV (0.7%). Like atoms' core levels in the perfect cells differ by up to 0.04 eV, and mostly by under 0.01, so a shift of under 0.1 eV means little. Searching 61 defects again, with three times the random moves, found a lower state at 7 of their 183 stable charges (4%).", "notes": ["With one k-point, atoms that should be alike beside a deep defect in silicon can differ in their places and shifts, and the most shifted of them is the one given. This host's narrow gap probably gives it the same error.", "In our test on one pair of gas molecules, the frozen core of this PAW file for Mg made the Mg 2p shift 13% larger than all-electron ΔSCF's in PySCF."], "lines": [{"line": "Mg 2p", "atom": "Mg1", "which": "the defect's own Mg", "neighbours_in_r²SCAN": "1 N at 2.12 Å and 3 As at 2.62 Å", "Bader_charge_in_r²SCAN_e": 1.57, "against": "the line of Mg_Ga(-1) in the same crystal", "shift_eV": {"r²SCAN": 0.65, "HSE06": 0.66, "PBEsol": 0.59}, "agreement_between_methods": "The three methods agree on the sign. They span 0.07 eV, or 11% of their mean size.", "parts_in_r²SCAN_eV": {"initial_state": 0.47, "screening": 0.18}, "alignment_and_images_included_in_r²SCAN_eV": -0.03, "reference_sites_in_r²SCAN": [{"neighbours": "4 As at 2.54 Å", "Bader_charge_e": 1.53}]}, {"line": "N 1s", "atom": "N2", "which": "the defect's own N", "neighbours_in_r²SCAN": "3 Ga at 2.02 Å and 1 Mg at 2.12 Å", "Bader_charge_in_r²SCAN_e": -1.52, "against": "the line of N_As(0) in the same crystal", "shift_eV": {"r²SCAN": -0.65, "HSE06": -0.68, "PBEsol": -0.63}, "agreement_between_methods": "The three methods agree on the sign. They span 0.05 eV, or 8% of their mean size.", "parts_in_r²SCAN_eV": {"initial_state": -0.84, "screening": 0.19}, "alignment_and_images_included_in_r²SCAN_eV": -0.17, "reference_sites_in_r²SCAN": [{"neighbours": "4 Ga at 2.07 Å", "Bader_charge_e": -1.34}]}, {"line": "Ga 2p", "atom": "Ga3", "which": "the Ga whose bonds the defect changes most, or one of several such, which is on or near a site of its own, 2.0 Å from the nearest part of the defect", "neighbours_in_r²SCAN": "1 N at 2.02 Å and 3 As at 2.48 to 2.53 Å", "Bader_charge_in_r²SCAN_e": 0.88, "against": "the line of Ga in the perfect crystal", "shift_eV": {"r²SCAN": 0.01, "HSE06": 0.02, "PBEsol": -0.01}, "agreement_between_methods": "The three methods agree that it's within 0.1 eV of zero. They span 0.03 eV.", "parts_in_r²SCAN_eV": {"initial_state": -0.13, "screening": 0.14}, "alignment_and_images_included_in_r²SCAN_eV": -0.21, "reference_sites_in_r²SCAN": [{"neighbours": "4 As at 2.45 Å", "Bader_charge_e": 0.67}]}], "structure_in_r²SCAN": {"shape": "One Mg lies 0.53 Å from a 4-fold site of Ga, with 1 N at 2.12 Å, 3 As at 2.62 Å and 3 Ga at 3.31 Å. One N lies on a 4-fold site of As, with 3 Ga at 2.02 Å and 1 Mg at 2.12 Å. Those two atoms are 2.12 Å apart.", "largest_force_eV_per_Å": 0.03, "triplet_above_the_closed_shell_at_this_structure_and_k_point_eV": 1.51, "references": {"Mg_Ga(-1)": "One Mg lies on a 4-fold site of Ga, with 4 As at 2.54 Å.", "N_As(0)": "One N lies on a 4-fold site of As, with 4 Ga at 2.07 Å."}, "primitive_cell_Å": ["2.8340 -2.8341 0.0000", "-2.8340 0.0000 -2.8340", "2.8340 2.8341 0.0000"], "supercell_matrix": [[3, 6, 3], [3, 0, 3], [3, 0, -3]], "nearest_image_Å": 17}, "run_times": ["r²SCAN relaxation in VASP, with core levels and a triplet's single point, 3 runs (216 atoms): 1,041 to 2,160 s each on 16 vCPUs (AMD EPYC, Intel Xeon).", "r²SCAN relaxation of the perfect cell in VASP, with core levels (216 atoms): 655 s on 16 vCPUs (AMD EPYC).", "r²SCAN single point in VASP, and its Bader charges in critic2, 4 runs (216 atoms): 976 to 1,237 s each on 16 vCPUs (AMD EPYC, Intel Xeon).", "r²SCAN single points without a core hole and with each, in VASP, from a semilocal warm-up, 6 runs (216 atoms): 730 to 1,585 s each on 16 vCPUs (AMD EPYC, Intel Xeon).", "HSE06 single point without a core hole, in VASP, from a semilocal warm-up, 6 runs (216 atoms): 1,531 to 3,608 s each on 16 vCPUs (AMD EPYC, Intel Xeon).", "HSE06 single point with a core hole, in VASP, from a semilocal warm-up, 7 runs (216 atoms): 1,613 to 3,195 s each on 16 vCPUs (AMD EPYC, Intel Xeon).", "PBEsol single points without a core hole and with each, in VASP, from a semilocal warm-up, 6 runs (216 atoms): 564 to 840 s each on 16 vCPUs (AMD EPYC, Intel Xeon).", "PBEsol single point without a core hole, in VASP, from a semilocal warm-up (216 atoms): 140 s on 16 vCPUs (Intel Xeon)."]}